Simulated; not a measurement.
{"formula": "Ni2ZnSn", "space_group": "Fm-3m", "property": "Mössbauer parameters", "of": {"nucleus": "119Sn"}, "method": {"name": "r²SCAN", "program": "dft", "known_error": "In our tests its isomer shifts missed 27 measured ones by 0.12 mm/s on average, and its splittings were typically a quarter off, and too large for tin(II)."}, "notes": ["The parameters are for atoms at rest. Velocities are for the γ ray of 23.87 keV.", "The isomer shift is against CaSnO₃ or SnO₂, from the density at the nucleus by a straight line that is fitted to the measured shifts of 27 sites. How well it ranks similar crystals hasn't been tested.", "The values leave out spin–orbit coupling."], "values": {"sites": {"Sn": {"isomer_shift_mm_per_s": 1.3, "quadrupole_splitting_mm_per_s": 0}}}, "structure": {"cell": {"a": 5.988}, "sites": [["Ni", "8c", 0.25, 0.25, 0.25], ["Zn", "4a", 0, 0, 0], ["Sn", "4b", 0.5, 0.5, 0.5]], "relaxed_in": "r²SCAN", "starting_structure": "a calculated one from the Alexandria database"}, "ground_state": {"method": "r²SCAN", "program": "dft", "energy_above_hull_meV_per_atom": 74, "magnetic_order": "none"}, "notes_on_the_results": {"notes": ["By Löwdin's projections, Sn's valence shell holds 1.47 s and 3.48 p electrons. These counts move charge from anions to cations, so they compare only between sites with like neighbours, and to about 0.03 electron. In a few test crystals an s electron was worth about +3.6 mm/s of shift, and a p electron −0.4."]}, "run_times": {"this_property": ["r²SCAN single point with electric field gradients, 2 runs (4 atoms): 15 s (19×19×19 k-mesh) and 31 s (26×26×26 k-mesh) on 4 vCPUs (AMD EPYC).", "r²SCAN single point (4 atoms, 16×16×16 k-mesh): 13 s on 4 vCPUs (AMD EPYC).", "Together these used 3.9 vCPU-minutes."]}}